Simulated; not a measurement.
{"film": "amorphous In–Ga–Zn oxide (In:Ga:Zn = 1:3:6)", "defect": "one added H", "method": "Plane-wave PAW DFT in VASP 6.6.1, with the potentials In_d, Ga_d_GW, Zn, O and H, at 450 eV, in a periodic amorphous cell of about 72 metal atoms, made self-consistent at the one k-point (¼, ¼, ¼). Each run begins with a rough one in PBEsol, which in a charged cell gives a BRMIX warning, as it starts from neutral atoms. Every run is a single point at a structure that r²SCAN relaxed in our DFT code, in a cell that a learned potential had quenched. A defect's structure is a minimum from a search about one site. It needn't be the lowest there, nor its charge the stable one. The cell has one defect for about 100 O, and a uniform background cancels any charge. Its O are matched to the perfect film's by the least movement, which also names any vacant site, and a distance from the defect is from the nearest of that site and its H. r²SCAN and LAK are meta-GGAs, and HSE06 is a screened hybrid. A quadrupole coupling, as NMR sees it, is C_Q = eQV_zz/h, where V_zz is the largest principal value in size of the electric field gradient at the nucleus, with the atoms at rest and no spin. η is that tensor's asymmetry, from 0 to 1, and near 1 the sign of C_Q means little. Q is 2.85783 for ²H, −25.58 for ¹⁷O, 772 for ¹¹⁵In, 107 for ⁷¹Ga and 122 for ⁶⁷Zn, in mb (Pyykkö, Mol. Phys. 116, 1328, 2018), the last good to 8%. The cores are frozen, so their polarisation is left out. The atoms described are any H, any hydroxyl's O, the nearest metal to any H on metal and, where electrons are trapped, the nearby metal or pair of metals whose spheres gain most s electrons in r²SCAN. Beside an H, those must also match the metals that hold the electrons in our DFT code. If that leaves no O or no metal, the most changed one is added, which is that within 4 Å whose 1s level the defect moves most, up or down. In, Ga and Zn count as bonded to O within 2.65, 2.35 and 2.5 Å, and to H within 2.45, 2.2 and 2.25, and H to O within 1.3.", "film's_making": "The film is modelled by 8 cubic, periodic and stoichiometric cells of 154 atoms, with no surface and no hydrogen of their own. A learned potential cooled each from a melt, at 10 K/ps from 1,900 to 700 K, at no pressure. r²SCAN relaxed the cells to zero pressure, though a cube keeps a shear stress of about 1 GPa, and aged them: it put a vacancy (neutral, and +2) or a proton at each O, or a hydride beside each metal atom, relaxed, undid that and relaxed again, and kept any form that was over 0.04 eV lower with no O–O or metal–metal bond. A wider search can still find lower ones. A sputtered or ALD film isn't made so, and its structure may differ.", "known_errors": "Against PySCF's r²SCAN with all electrons in 11 small molecules, the gradients at In, Ga and Zn were on average 10 to 12% too small with the usual potentials, and 2 to 4% with semicore ones, which free the next s and p shells. With either they were about 4% too small at O, and 3% too large at H. In four cells of amorphous InGaZnO₄, semicore potentials raised In's by 10%, Ga's by 9% and Zn's by 4%. No value here is corrected for that. In five defects' cells with the usual potentials, a cutoff of 600 eV or four k-points moved an element's in r²SCAN by under 1% on average. No larger cell was tried, and no second code has repeated a film.", "lab_check": "Against seven measured couplings of Zn, Ga and O in crystalline oxides and hydroxides, r²SCAN's median miss was 20%, which misses our bar of 15%, LAK's 20% and HSE06's 18%. r²SCAN's were 20 to 26% too small at three Ga, 43% at the one Zn, and up to 17% too large at three O. With semicore potentials, which we tried afterwards, its median miss was 18%. We found none at In or H, or in a film.", "series": "Quadrupole couplings: added H atoms in amorphous In–Ga–Zn oxide (In:Ga:Zn = 1:3:6)", "cell": {"name": "cell 1, site 139", "atoms_with_no_defect": "In7 Ga21 Zn42 O84", "side_Å": 12.53, "film's_density_g/cm³": 5.44}, "charge": "+1", "hydrogen_is": "a hydroxyl", "atoms_within_4_Å_of_the_defect_or_described_below,_by_their_numbers_in_this_cell,_xyz_in_Å": "H 154: 0.00 0.00 0.00; O 125: -0.68 0.40 -0.63; O 139: 0.97 -0.53 1.16; Ga 16: 0.02 2.28 -0.75; In 6: 0.47 -0.07 -2.53; In 2: -0.72 -0.18 2.54; O 87: 1.49 1.53 -1.59; Zn 61: -2.39 -0.64 -1.16; Zn 51: 0.47 -2.57 1.14; O 106: 1.00 -2.00 -2.13; Ga 9: 2.77 -0.03 1.39; O 115: -2.60 0.22 1.84; O 132: 0.57 3.06 0.80; O 121: -1.30 -2.23 2.18; O 118: -1.69 -0.61 -3.06; O 113: -2.13 2.91 0.63; Ga 18: -0.84 2.99 1.95; O 81: -0.32 1.78 3.28; O 93: -3.13 -2.08 -0.11; O 127: -3.50 0.98 -1.23; O 83: -0.38 -3.88 -0.06; O 96: -0.86 3.26 -1.98; Zn 28: 2.87 2.61 -0.67", "nuclei": [{"nucleus": "²H of atom 154", "is": "a hydroxyl's H", "neighbours_(and_how_many_O_each_metal_has)": "nearest O at 1.013 and 1.61 Å; its O has Ga at 2.01 Å (4 O), Zn at 2.07 Å (4 O), In at 2.27 Å (5 O)", "C_Q_MHz": {"r²SCAN": 0.163, "LAK": 0.159, "HSE06": 0.163}, "η": {"r²SCAN": 0.02, "LAK": 0.03, "HSE06": 0.02}}, {"nucleus": "¹⁷O of atom 125", "is": "a hydroxyl's O", "neighbours_(and_how_many_O_each_metal_has)": "Ga at 2.01 Å (4 O), Zn at 2.07 Å (4 O), In at 2.27 Å (5 O); H at 1.013 Å", "from_the_defect_Å": 1.01, "in_the_perfect_film": "Ga at 1.87 Å (4 O), Zn at 1.94 Å (4 O), In at 2.12 Å (5 O)", "moved_from_there_Å": 0.24, "in_the_perfect_film_in_r²SCAN": {"C_Q_MHz": 4.53, "η": 0.78}, "C_Q_MHz": {"r²SCAN": 3.88, "LAK": -3.99, "HSE06": 3.86}, "η": {"r²SCAN": 0.92, "LAK": 0.98, "HSE06": 0.94}}, {"nucleus": "⁷¹Ga of atom 16", "is": "the most changed metal within 4 Å", "neighbours": "O at 1.80, 1.82, 1.85 and 2.01 Å; nearest metal Zn at 2.87 Å", "from_the_defect_Å": 2.4, "in_the_perfect_film": "O at 1.84, 1.84, 1.86 and 1.87 Å; nearest metal Ga at 2.89 Å", "moved_from_there_Å": 0.12, "in_the_perfect_film_in_r²SCAN": {"C_Q_MHz": 12.4, "η": 0.47}, "C_Q_MHz": {"r²SCAN": 29.7, "LAK": 29.8, "HSE06": 30.8}, "η": {"r²SCAN": 0.26, "LAK": 0.27, "HSE06": 0.27}}], "other_atoms_within_4_Å": {"columns": "the atom (and its neighbours), its distance from the defect in Å, C_Q in MHz in the perfect film in r²SCAN, the same here in r²SCAN, LAK and HSE06, and η here in r²SCAN", "rows": ["O 139 (InGaZn) 1.61 5.91 -4.82 -4.59 -5.04 0.65", "In 6 (5 O) 2.57 240 229 226 242 0.45", "In 2 (5 O) 2.65 -197 252 249 265 0.62", "O 87 (InGaZn) 2.66 4.05 5.04 4.70 5.30 0.77", "Zn 61 (4 O) 2.73 -18.8 -19.0 -19.3 -19.9 0.80", "Zn 51 (4 O) 2.85 22.3 -21.0 -21.2 -21.9 0.86", "O 106 (InGaZn) 3.08 5.11 5.08 4.71 5.31 0.46", "Ga 9 (4 O) 3.10 20.9 19.8 19.8 20.5 0.69", "O 115 (In2Zn) 3.19 4.59 4.76 4.34 5.02 0.88", "O 132 (Ga2Zn) 3.22 4.99 5.01 4.62 5.24 0.65", "O 121 (InGaZn2) 3.38 -3.76 3.54 3.42 -3.63 0.98", "O 118 (InGaZn2) 3.55 -2.85 -2.55 -2.46 -2.68 0.29", "O 113 (InGaZn) 3.66 4.17 3.54 3.35 3.67 0.74", "Ga 18 (4 O) 3.67 24.0 24.4 24.3 25.2 0.39", "O 81 (In2GaZn) 3.75 5.38 5.33 4.92 5.62 0.16", "O 93 (GaZn3) 3.76 -2.06 -2.25 -2.20 -2.27 0.59", "O 127 (InZn3) 3.84 2.28 1.49 1.40 1.54 0.37", "O 83 (GaZn3) 3.90 -1.27 -1.14 -1.14 -1.14 0.67", "O 96 (GaZn2, was GaZn3) 3.91 3.47 4.97 4.65 5.15 0.41", "Zn 28 (4 O) 3.94 -14.7 15.9 16.0 16.2 0.78"]}, "run_times": ["r²SCAN ground state, with core levels and field gradients, in VASP, 2 runs (154 to 155 atoms): 414 to 651 s each on 16 vCPUs (Intel Xeon).", "LAK ground state, with core levels and field gradients, in VASP (155 atoms): 642 s on 16 vCPUs (AMD EPYC).", "HSE06 ground state, with core levels and field gradients, in VASP (155 atoms): 2,704 s on 16 vCPUs (AMD EPYC)."]}